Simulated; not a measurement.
{"formula": "Mg2NF", "space_group": "I4_1/amd", "property": "point defect", "of": {"defect": "V on Mg's site"}, "method": {"name": "DD-RSH-CAM supercell at one k-point, with the atoms held where r²SCAN left them after a search in PBEsol, and corrected for its size", "program": "Our DFT code for the hybrid's energies, with VASP 6.6.1 for the search and the defect's orbitals, our DFT code for the band gap and the permittivities, and pydefect 0.10.1 for the correction", "known_error": "Only four levels of V to Ni in semiconductors were checked, which were 0.5 eV from measured ones on average and up to 1.2. Those checks against measurement, and any on this hybrid's levels in the notes, took its energies from VASP, and weren't repeated with our DFT code's, which are used here."}, "notes": ["Charges from +3 to −1 were calculated, in a supercell of 72 atoms whose images lie 10.1 Å apart. There, at one mean-value k-point, away from Γ, VASP relaxed 26 defect structures with PBEsol, and then, with r²SCAN, the best at each charge that the defect held. A relaxation stops, often at its first step in the second functional, once it is predicted to gain under 4 meV more in the first or 8 meV in the second, and that gain is counted. One that runs out of steps may have up to 50 meV left. The size correction (after Kumagai and Oba) uses a static permittivity of 9.0 to 12.5 by axis.", "Only the nearest neighbours are listed, so longer bonds may be left out.", "In our tests on seven alkali halides, DD-RSH-CAM's gap was within 0.45 eV of the measured one in five, and 0.8 and 1.3 eV too wide in the two fluorides. So this gap may be too wide, and levels may lie nearer one edge or both than is given.", "The remaining notes are on the crystal's structure and ground state.", "The gap in r²SCAN is typically 20 to 30% too narrow, by our tests."], "caution": "Some of these results are doubtful; see the notes after them.", "structure": {"origin_choice": 2, "cell": {"a": 4.173, "c": 10.054}, "sites": [["Mg", "8e", 0, 0.25, 0.0874], ["N", "4a", 0, 0.75, 0.125], ["F", "4b", 0, 0.25, 0.375]], "relaxed_in": "r²SCAN", "starting_structure": "a calculated one from the Materials Project"}, "values": {"host_band_gap_eV": 4.88, "stable_charges": [3, 2, 1, 0, -1], "transition_levels": [{"charges": "+3/+2", "above_valence_band_eV": 0.21, "below_conduction_band_eV": 4.67}, {"charges": "+2/+1", "above_valence_band_eV": 2.19, "below_conduction_band_eV": 2.69}, {"charges": "+1/0", "above_valence_band_eV": 3.19, "below_conduction_band_eV": 1.69}, {"charges": "0/-1", "above_valence_band_eV": 4.57, "below_conduction_band_eV": 0.31}]}, "ground_state": {"method": "r²SCAN", "program": "our DFT code", "energy_above_hull_meV_per_atom": 4, "magnetic_order": "none"}, "notes_on_the_results": {"notes": ["VASP then ran DD-RSH-CAM on five of the defect's structures and on the perfect cell, with the atoms held. Those are the states that were stable in r²SCAN or might become so, with any other spin that lay lowest in PBEsol but that neither of the two could hold, and the hybrid hasn't tested any other charge. The valence-band top is the perfect cell's highest level, moved by r²SCAN's step from its k-point to the true top, and the gap of 4.9 eV is DD-RSH-CAM's by our DFT code. DD-RSH-CAM's share of exact exchange falls from 100% at short range to 29% at long range, which is the inverse of the crystal's electronic permittivity, and is half way between at 0.4 Å. Our DFT code then ran each of VASP's DD-RSH-CAM supercells again, with its own PAW files, starting from VASP's spins, and sought no other spin. The hybrid's energies and forces, the potentials for its size corrections and the perfect cell's levels are all our DFT code's. VASP's runs give only the shapes and heights of the defect's orbitals, which decide whether a state counts, and the atoms' shares of the spin.", "As the Fermi level rises through the gap, the defect's charge goes from +3 to +2, then +1, then 0, then −1. (+3/+2) lies 0.21 eV above the valence-band top and 4.67 eV below the conduction-band bottom. (+2/+1) lies 2.19 eV above the valence-band top and 2.69 eV below the conduction-band bottom. (+1/0) lies 3.19 eV above the valence-band top and 1.69 eV below the conduction-band bottom. (0/−1) lies 4.57 eV above the valence-band top and 0.31 eV below the conduction-band bottom.", "Counting from the valence-band top, the study from r²SCAN's energies, in HSE06's gap of 3.6 eV, has (+3/+2) at 0.53 eV; (+2/+1) at 2.02 eV; (+1/0) at 2.64 eV; (0/−1) at 3.58 eV. That puts (+3/+2) 3.08 eV, (+2/+1) 1.58 eV, (+1/0) 0.96 eV and (0/−1) 0.03 eV below HSE06's conduction-band bottom. That study's figures are by VASP.", "At a charge of +3, it has 3 N at 1.76 to 1.85 Å and 2 F at 2.05 Å, where Mg had 3 N at 2.13 Å and 2 F at 2.12 Å. At a charge of +2, with one unpaired electron and 86% of the atoms' spin on one V, it has 3 N at 1.90 to 1.93 Å and 2 F at 2.08 Å, where Mg had 3 N at 2.13 Å and 2 F at 2.12 Å. At a charge of +1, with two unpaired electrons and 89% of the atoms' spin on one V, it has 3 N at 1.95 to 1.98 Å, where Mg had 3 N at 2.13 Å and 2 F at 2.12 Å (of which 2 F are now 2.51 Å away). At a charge of 0, with three unpaired electrons and 95% of the atoms' spin on one V, it has 3 N at 2.01 to 2.09 Å, where Mg had 3 N at 2.13 Å and 2 F at 2.12 Å (of which 2 F are now 2.54 Å away). At a charge of −1, with four unpaired electrons and 92% of the atoms' spin on one V, it has 3 N at 2.21 Å, 2 F at 2.50 Å and 2 Mg at 2.66 Å, where Mg had 3 N at 2.13 Å, 2 F at 2.12 Å and 2 Mg at 2.73 Å.", "At a charge of +3, DD-RSH-CAM leaves a force of 2.0 eV/Å, net of any in the perfect cell, on an atom, so that state might gain up to some tenths of an eV by relaxing.", "Where V has a partly filled d or f shell, its levels are less sure, since its structures and spins come from semilocal functionals, and a hybrid too can misplace such a shell. That near the valence-band top, and at so high a charge, (+3/+2) may not lie in the gap at all, given the error of the correction for the cell's size.", "In r²SCAN another spin lay about as low at a charge of +1. The hybrid may not have been run with that spin, so such a charge may be more stable than it seems here."]}, "run_times": {"this_property": ["Our DFT code, r²SCAN DFPT permittivity and Born charges with their ground state (8 atoms, 200 k-points, further k-points of its own for the field's response): 22 s on 4 vCPUs (AMD EPYC).", "Our DFT code, RPA@r²SCAN dielectric matrix at one q-point with its ground state (8 atoms, 9 k-points, 786 empty bands, 150 eV screening cutoff): 10 s on 4 vCPUs (AMD EPYC).", "Our DFT code, DD-RSH-CAM single point (8 atoms, 147 k-points): 16 s on 16 vCPUs (AMD EPYC).", "Our DFT code, DD-RSH-CAM's screened stand-in single point with band energies (8 atoms, 147 k-points, bands at 2 k-points): 30 s on 16 vCPUs (AMD EPYC).", "Our DFT code, r²SCAN single point (8 atoms, 128 k-points): 5 s on 4 vCPUs (AMD EPYC).", "Our DFT code, HSE06 single point with band energies (8 atoms, 147 k-points, bands at 2 k-points): 20 s on 16 vCPUs (AMD EPYC).", "Our DFT code, r²SCAN single point with band energies (8 atoms, 243 k-points, bands at 4 k-points): 4 s on 4 vCPUs (AMD EPYC).", "Our DFT code, r²SCAN DFPT Γ-point phonons, permittivity and Born charges with their ground state (8 atoms, 200 k-points, further k-points of its own for the field's response): 12 s on 16 vCPUs (AMD EPYC).", "pydefect, finite-size charge corrections, 36 runs: 2 to 3 s each on 4 vCPUs, summing to 80 s.", "Our DFT code, DD-RSH-CAM single point of a supercell, 6 runs (72 atoms, 1 k-point): from 4.3 min to 61 min (both of those: spin-polarised) on 4 vCPUs (Intel Xeon), summing to 2.0 h.", "Its runs, timed or not, include those on the perfect crystal, and the semilocal search for the defect's structures."]}}